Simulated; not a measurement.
{"formula": "La6Si2Te3Se", "space_group": "C2/m", "property": "optical response and colour of a metal", "method": {"name": "r²SCAN+rVV10", "program": "dft", "known_error": "In our tests on 21 metals, its reflectance near 633 nm missed the measured one by 4 percentage points in the median, but by 19 to 28 in copper, TiN and AuAl₂, and in an earlier test by 38 in VN."}, "notes": ["The spectrum is that of independent particles, without local fields or spin–orbit coupling. The free electrons' damping isn't calculated, but taken as 0.1 eV. The transitions between bands are smeared by 0.1 eV, and their lifetimes, which would smooth peaks and dips, are left out.", "A reflectance is a flat surface's at normal incidence, and the colour is that of its mirror reflection in daylight. They and ε are means over polarisations. The film is free-standing and has that mean ε, and the sunlight is AM1.5G. The sphere is far smaller than the wavelength, and a value for a range is a mean over photon energy.", "r²SCAN+rVV10 misplaces the f levels of La, so the transitions from or to them are unreliable.", "The lowest plasmon is taken as the first energy at which ε₁ rises through zero with an ε₂ under 2, or under 5 if that zero is sharp. The strongest peak of energy loss can lie far higher."], "structure": {"cell": {"a": 19.644, "b": 4.446, "c": 9.038, "beta": 104.61}, "sites": [["La", "4i", 0.1645, 0, 0.6025], ["La", "4i", 0.1726, 0, 0.0688], ["La", "4i", 0.4914, 0, 0.2564], ["Si", "4i", 0.3348, 0, 0.1699], ["Te", "2a", 0, 0, 0], ["Te", "4i", 0.3357, 0, 0.666], ["Se", "2c", 0, 0, 0.5]], "relaxed_in": "r²SCAN+rVV10", "starting_structure": "a calculated one from the Alexandria database"}, "values": {"unscreened_plasma_energy_of_free_electrons_eV": 3.11, "least_unscreened_plasma_energy_over_polarisations_eV": 2.83, "polarisation_of_plasmon_and_onset": "in the direction in which the crystal conducts best", "lowest_plasmon_eV": 0.93, "interband_onset_eV": null, "width_of_clear_window_above_plasmon_eV": 0.0, "reflectance_percent": {"450 nm": 30, "550 nm": 29, "633 nm": 28, "650 nm": 28}, "permittivity_at_633_nm": {"ε1": 5.4, "ε2": 6.4}, "interband_ε2": {"0.5 eV": 5.5, "0.75 eV": 2.7, "1 eV": 3.4, "1.25 eV": 7.5, "1.5 eV": 8.3, "2 eV": 6.3, "3 eV": 7.5, "5 eV": 8.8}, "colour_CIELAB": {"L*": 61, "a*": -1, "b*": -2, "C*": 2}, "sunlight_absorbed_by_an_opaque_piece_percent": 66, "daylight_through_a_10_nm_film_percent": 51, "width_of_hyperbolic_range_eV": 0.0, "absorption_of_a_small_sphere_in_water_um2_per_um3": {"400 to 700 nm": 14, "700 to 1350 nm": 8.3}, "mean_interband_ε2_from_800_to_2500_nm": 5.2}, "ground_state": {"method": "r²SCAN+rVV10", "program": "dft", "energy_above_hull_meV_per_atom": 10, "magnetic_order": "none"}, "notes_on_the_results": {"notes": ["The free electrons' plasma energy is 3.11 eV (3.3 along b, 3.1 at 46° from a and 2.8 at 32° from c). The plasmon is given for light polarised in the direction in which the crystal conducts best. With the transitions between bands, the lowest plasmon lies at 0.93 eV, where that polarisation's ε₁ rises through zero and ε₂, with the free electrons' part, is 3.5. With such a loss a zero counts only if its width is under a fifth of its energy, and this one's width is 0.16 eV, which depends on the assumed damping.", "Up to 8 eV, the mean ε₂ of the transitions between bands has local peaks of 8.5 at 1.4 eV and 9.7 at 4.6 eV. For light polarised in the direction in which the crystal conducts best, the ε₂ of the transitions between bands is already over 1 at 0.3 eV, the lowest energy that is looked at, so no onset is given. It is over 1 at the plasmon, so no clear window, in which it would stay under 1, opens there.", "At 633 nm, depending on the polarisation, the reflectance runs from 25 to 32%, a contrast of 7 points.", "Between 0.5 and 5 eV, a small sphere of it in water absorbs with its most prominent peak at 0.85 eV, where its cross-section for each volume is 19 μm² per μm³ and ε is −3.6 + 3.5i for the polarisation that absorbs most. By 5 eV that cross-section has risen further, to 45. The sphere's plasmon needs ε₁ near −3.5 and a small ε₂.", "From 5.67 eV to 6.37 eV, ε₁ is negative for one polarisation and positive for another, and that is the widest of several such stretches. But to count as hyperbolic it has to be larger in size than ε₂ in both, and no such range is 0.05 eV wide. Within that stretch it comes nearest at 6.16 eV, where ε is −1.2 + 7.1i along b and 0.48 + 6.7i at 32° from c."]}, "run_times": {"this_property": ["r²SCAN+rVV10 single point with independent-particle optics (12 atoms, 160 k-points, 80-point k-mesh for the optics, 245 bands, k·p interpolation between the k-points): 94 s on 16 vCPUs (AMD EPYC)."]}}